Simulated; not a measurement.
{"formula": "AcAgTeSe", "space_group": "R-3m", "property": "band gap", "method": {"name": "HSE06, without phonons or spin–orbit coupling, but for the values that name the coupling", "program": "dft", "known_error": "In our tests on 80 compounds of Cu or Ag, HSE06 missed the measured gap by 0.35 eV on average, and was usually too narrow."}, "notes": ["HSE06's band edges were sought on its k-mesh, at points where the ground state's bands lie at or near their edges, and where its own levels pointed to a narrower gap. So a place that symmetry doesn't fix is usually taken from those bands, and is only rough.", "The change that spin–orbit coupling makes to the gap is from HSE06 made self-consistent with it.", "Coordinates of k are in the reciprocal axes of the conventional cell."], "structure": {"cell": {"a": 4.899, "c": 35.974}, "sites": [["Ag", "6c", 0, 0, 0.1972], ["Ac", "6c", 0, 0, 0.3913], ["Te", "6c", 0, 0, 0.1163], ["Se", "6c", 0, 0, 0.3028]], "relaxed_in": "r²SCAN+rVV10", "starting_structure": "a calculated one from the Alexandria database"}, "values": {"band_gap_eV": 1.97, "gap_type": "indirect", "valence_top_at": "near k = (0.1, 0, 1)", "conduction_bottom_at": "zone-boundary point k = (0, 0, 1.5)", "least_direct_gap_eV": 2.04, "least_direct_gap_at": "zone-boundary point k = (0, 0, 1.5)", "band_gap_with_spin_orbit_eV": 1.75, "least_direct_gap_with_spin_orbit_eV": 1.78}, "ground_state": {"method": "r²SCAN+rVV10", "program": "dft", "energy_above_hull_meV_per_atom": 59, "band_gap_eV": 1.5, "band_gap_with_spin_orbit_eV": 1.32, "magnetic_order": "none"}, "notes_on_the_results": {"notes": ["At their nearest, the two edges' k-points lie 0.17 Å⁻¹ apart."]}, "run_times": {"this_property": ["HSE06 single point with band energies (8 atoms, 100 k-points, bands at 4 k-points): 80 s on 32 vCPUs (Intel Xeon).", "HSE06 single point with band energies (8 atoms, 16 k-points, bands at 2 k-points): 22 s on 16 vCPUs (Intel Xeon).", "HSE06+SOC single point with band energies (8 atoms, 16 k-points, bands at 2 k-points): 4.3 min on 32 vCPUs (Intel Xeon).", "Together these used 3.1 vCPU-hours."]}}